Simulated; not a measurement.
{"formula": "RbCuCo2Br8", "space_group": "P-3", "property": "magnetic ground state among collinear orders", "method": {"name": "r²SCAN+U+rVV10 (U = 2.3 eV on Co)", "program": "dft", "known_error": "On oxides and halides with a U in our tests, it told rightly whether a magnet has a net moment or is an antiferromagnet in 158 of 184, missed measured ordered moments by 0.3 μB on average, and gave an order to 10 of 11 that really have none. Its competing phases and elements may have used any of our builds. Put on one zero, their energies agreed within 0.13 meV per atom in nine of ten, but about one magnetic run in fifty ended in another state."}, "notes": ["The moments are spins alone, and a site's is that within a sphere whose radius is about 0.4 of its atom's shortest bond.", "A label such as Br2 counts that element's sites, in the structure's order.", "The polarisation is averaged over about 0.1 eV.", "r²SCAN binds monovalent Cu in halides too weakly against divalent Cu and the metal, by 0.3 to 0.5 eV for each Cu atom in our tests against measurement. So it makes the real CuCl, CuBr and CuI unstable, and halides with less Cu too stable."], "caution": "Some of these results are doubtful; see the notes after them.", "values": {"magnetic_order": "ferrimagnetic", "kind_of_order_is_decided_in_this_method": true, "net_moment_μB_per_formula_unit": 4.0, "magnetisation_T": 0.14, "site_moments_μB": {"Cu": -0.61, "Co": 2.52, "Br2": -0.09}, "spin_polarisation_at_fermi_level_percent": 83, "whole_band_gap_of_the_insulating_spin_eV": 2.7, "list_of_orders": [{"order": "the ground state's order (spins opposed in all of the Co–Cu pairs at 4.31 Å and none of the Co–Co pairs at 6.16 Å)", "energy_meV_per_magnetic_atom": -53}, {"order": "spins opposed in all of the Co–Cu pairs at 4.31 Å and all of the Co–Co pairs at 6.16 Å", "energy_meV_per_magnetic_atom": -46}, {"order": "spins opposed in 2/3 of the Co–Cu pairs at 4.31 Å and 2/3 of the Co–Co pairs at 6.16 Å", "energy_meV_per_magnetic_atom": -33}, {"order": "parallel spins", "energy_meV_per_magnetic_atom": 0}]}, "structure": {"cell": {"a": 6.501, "c": 9.07}, "sites": [["Rb", "1a", 0, 0, 0], ["Cu", "1b", 0, 0, 0.5], ["Co", "2d", "1/3", "2/3", 0.2669], ["Br", "2d", "1/3", "2/3", 0.0072], ["Br", "6g", -0.0206, 0.3027, 0.3366]], "relaxed_in": "r²SCAN+U+rVV10 (U = 2.3 eV on Co)", "starting_structure": "a calculated one from the Alexandria database"}, "ground_state": {"method": "r²SCAN+U+rVV10", "program": "dft", "energy_above_hull_meV_per_atom": 75}, "notes_on_the_results": {"notes": ["By their coarse meshes of k-points, the list's energies can be several meV off.", "Spins are opposed in all of the Co–Cu pairs at 4.31 Å and in none of the Co–Co pairs at 5.65 Å.", "This is the lowest state found from 11 collinear starts. The list's distances and energies, per Cu or Co atom, are from rougher runs with fewer k-points, on the structure relaxed from parallel spins. With the two compared states relaxed and with the full k-points, this state lies 55 meV per Cu or Co atom below parallel spins. The list leaves out further states, from −30 up.", "The Cu and Co ions lie on a symmetry axis and, by a rough count from the net moment, may have their d level partly filled, and no run started from a Jahn–Teller distortion that alternates from ion to ion. So r²SCAN+U+rVV10 could have missed a gap that needs such a distortion, or an order of the orbitals or charges.", "The electrons with a U may settle in several states, and this is the lowest that a search found in this cell.", "It is a half-metal, with its gap in the minority spin. The polarisation's average reaches an edge of that gap, so the polarisation isn't a half-metal's 100% in the other spin, and the crystal may only be near one.", "The crystal comes out as a metal with its U, which suits insulators: a U favours moments, and an order of charges or orbitals that would open a gap can be missed."]}}